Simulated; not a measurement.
{"formula": "Nb4GeC2S", "space_group": "P-6m2", "property": "orbital make-up of the electronic states", "method": {"name": "r²SCAN, with Löwdin's projections of the states", "program": "our DFT code", "known_error": "In our tests on 61 crystals, our DFT code and VASP agreed within 0.05 eV on a centre and 1 point on a share nine times in ten, but another choice of orbitals often changes a share by 10 to 60% of itself, and typically moves a centre by 0.1 eV, or by 0.3 for an early metal's d and 0.7 for a metal's p."}, "notes": ["Our DFT code projects the states on free atoms' orbitals, made orthogonal by Löwdin's method, and our own script averages over energy, so counts and shares are approximate.", "A shell's centre is the mean energy of the middle 80% of its filled states, over all its element's atoms, and its marks are the means around their 10% and 90% points. Its count includes its share of the bonds, so a formally empty shell has one too.", "Energies are from the Fermi level, and states are counted down to −17 eV. A shell may have gaps between its marks, so its centre is a mean and needn't be a level. Weight in a distant band can pull a mark far out, and the centre too.", "Densities of states are of both spins, and are converged to about 5%, except beside narrow peaks and in dips. Those at the Fermi level are averaged over about 0.1 eV, so beside a steep edge they take in its tail.", "The rest of the states lies in shells that aren't named, such as most elements' outer s, or in no orbital, as between the atoms. Most metals' empty p shells aren't projected on, so their neighbours' counts and shares take in part of that weight."], "values": {"filled_shells": {"Nb 4d": {"electrons_per_atom": 4.1, "centre_eV": -3.8, "lower_mark_eV": -9.0, "upper_mark_eV": -0.8}, "Ge 4s": {"electrons_per_atom": 1.4, "centre_eV": -9.0, "lower_mark_eV": -10.5, "upper_mark_eV": -5.6}, "Ge 4p": {"electrons_per_atom": 2.8, "centre_eV": -3.1, "lower_mark_eV": -6.3, "upper_mark_eV": -0.9}, "C 2p": {"electrons_per_atom": 3.2, "centre_eV": -4.84, "lower_mark_eV": -6.2, "upper_mark_eV": -3.3}, "S 3p": {"electrons_per_atom": 4.5, "centre_eV": -5.89, "lower_mark_eV": -7.6, "upper_mark_eV": -3.5}}, "states_at_the_fermi_level_per_eV_per_atom": 0.44, "mean_states_per_eV_per_atom_in_ranges_from_the_fermi_level": {"−1.5 to 0 eV": 0.36, "−0.3 to 0 eV": 0.38, "0 to 0.3 eV": 0.51, "0 to 1.5 eV": 0.59}, "shares_at_the_fermi_level_percent": {"Nb 4d": 79, "Ge 4p": 8, "C 2p": 5, "S 3p": 4, "Ge 4s": 1, "the rest": 4}, "states_at_the_fermi_level_per_eV_per_atom_of_its_element": {"Nb 4d": 0.69, "Ge 4s": 0.024, "Ge 4p": 0.29, "C 2p": 0.091, "S 3p": 0.13}}, "structure": {"cell": {"a": 3.305, "c": 11.905}, "sites": [["Nb", "2g", 0, 0, 0.3506], ["Nb", "2h", "1/3", "2/3", 0.1628], ["Ge", "1a", 0, 0, 0], ["C", "2i", "2/3", "1/3", 0.2567], ["S", "1d", "1/3", "2/3", 0.5]], "relaxed_in": "r²SCAN", "starting_structure": "a calculated one from the Open Quantum Materials Database"}, "ground_state": {"method": "r²SCAN", "program": "our DFT code", "energy_above_hull_meV_per_atom": 22, "magnetic_order": "none"}, "notes_on_the_results": {"notes": ["Within 1.5 eV of the Fermi level the density of states, per eV and atom and averaged over about 0.1 eV, is highest (0.84) at +1.40 eV. Within 1.5 eV of the Fermi level it is lowest (0.24) at the lower end of that range."]}, "run_times": {"this_property": ["Our DFT code, r²SCAN single point with density of states (8 atoms, 432 k-points, 3,174-point k-mesh for the density of states): 50 s on 4 vCPUs (AMD EPYC)."]}}